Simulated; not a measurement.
{"material": "In(101) on Sn-ended Zr₂SnC(0001) (211 MAX structure)", "family": "metal films on conducting carbides and nitrides", "design": {"metal": "In(101)", "substrate": "Zr2SnC(0001):Sn"}, "interface": "In(101) on Sn-ended Zr₂SnC(0001) (211 MAX structure)", "metal_structure": "body-centred tetragonal", "model": "A clean film on a clean face, at 0 K. It is strained to a common cell with at least six of its atoms to a layer, and never to a smaller one or a multiple of that, even where the two lattices match, so it usually meets the face at many different sites. The work of adhesion is the work to part them, or twice the metal's surface energy if that is less. The contact angle follows from it by the Young–Dupré equation.", "method": "r²SCAN+rVV10 with PAW at 450 eV, in the DFT code. The learned potential PET-MAD searched for the face's reconstruction and the film's placing, and DFT relaxed the lowest that it found, with the ceramic's lower half held and the film's outer layers rigid. There is no dipole correction. Each material's crystal and surface energy, and an insulator's band edges, were calculated once beforehand, and aren't among this design's timed runs.", "check_against_measurements": {"summary": "The work of adhesion was compared with published wetting, mostly read at second hand (Samsonov 1980, Xiao 1996, Nicholas 1998, Frage 2002, and others). Nearly all is of liquid drops, whose works were divided by 0.78, the median ratio of the liquids' measured tensions to the calculated surface energies. Only six pairs on these crystals were scored, too few for a verdict. Changes between Ag, Cu, Co and Ni on TiN were 0.89 J/m² off, against 1.68 for predicting none. The one change of substrate was 2.7 J/m² off, against a single doubtful angle for Co on ZrN, so the least change is supported only for a change of metal. On TiN and TiC, Ag, Cu, Co and Sn came out 0.5 to 1.2 J/m² too high. Pairs that reacted in the laboratory or were disputed were left out, though some are allowed here, such as Co on TiC. The angle was not scored, and the height is unchecked. Those six are all on the rock salt structure. Two that were found later, Cu on Mo₂C and Ag on Ti₂SnC, were missed by 0.1 and 0.2 J/m². The second was calculated to wet fully, so its value is just twice silver's surface energy. The other structures are unchecked, as are films of Sb, Bi and compounds.", "properties": {"work of adhesion": {"bar": "missed, with an error in a change of 1.30 J/m² where at most 0.45 was allowed, on 4 independent changes where 8 were needed", "least_change_taken_as_resolved": "1.5 J/m²"}}}, "warnings": ["This face's ending names its highest atoms, or an ionic crystal's highest cation, which needn't make up its whole outer plane."], "caution": "Some of these results are doubtful; see the notes after them.", "work_of_adhesion_J_per_m2": 1.03, "work_to_part_J_per_m2": 1.42, "work_to_part_before_sides_relax_J_per_m2": 1.56, "work_to_part_by_PET_MAD_J_per_m2": 1.09, "given_back_as_sides_relax_J_per_m2": {"film": 0.09, "ceramic": 0.05}, "contact_angle_degrees": 0, "metal_surface_energy_J_per_m2": 0.52, "ceramic_surface_energy_mean_of_both_faces_J_per_m2": 2.14, "first_layer_above_highest_ceramic_atom_angstrom": 2.94, "first_layer_to_nearest_ceramic_atom": {"In–Sn": {"least_angstrom": 2.93, "mean_angstrom": 2.96, "film_atoms": 7, "film_atoms_near_the_least": 7, "near_means_within_angstrom": 0.35}, "In–Zr": {"least_angstrom": 5.67, "mean_angstrom": 5.73, "film_atoms": 7, "film_atoms_near_the_least": 7, "near_means_within_angstrom": 0.35}, "In–C": {"least_angstrom": 6.86, "mean_angstrom": 6.92, "film_atoms": 7, "film_atoms_near_the_least": 7, "near_means_within_angstrom": 0.35}}, "in_the_top_angstrom_of_a_cell_of_the_bare_face": "1 Sn", "area_angstrom2": 68.7, "film_principal_strains": [0.0425, -0.0094], "angle_as_laid_between_film_shortest_in_plane_bond_and_face_shortest_repeat_degrees": 21.8, "k_mesh": [3, 3, 1], "crystals": ["Zr₂SnC is indexed in P63/mmc, with a = 3.366 Å, c = 14.620 Å, as DFT relaxed it. It started from the Materials Project's entry mp-4613, which PET-MAD relaxed first."], "registry": "Every atom of the first layer ends atop one Sn of the ceramic, within 0.10 Å sideways.", "structure_relaxed_by_PET_MAD": {"cell_angstrom": [[-1.683, 8.744, 0.0], [-8.414, 2.915, 0.0], [0.0, 0.0, 34.307]], "elements": ["Sn", "Sn", "Sn", "Sn", "Sn", "Sn", "Sn", "Zr", "Zr", "Zr", "Zr", "Zr", "Zr", "Zr", "C", "C", "C", "C", "C", "C", "C", "Zr", "Zr", "Zr", "Zr", "Zr", "Zr", "Zr", "Sn", "Sn", "Sn", "Sn", "Sn", "Sn", "Sn", "Zr", "Zr", "Zr", "Zr", "Zr", "Zr", "Zr", "C", "C", "C", "C", "C", "C", "C", "Zr", "Zr", "Zr", "Zr", "Zr", "Zr", "Zr", "In", "In", "In", "In", "In", "In", "In", "In", "In", "In", "In", "In", "In", "In", "In", "In", "In", "In", "In", "In", "In", "In", "In", "In", "In", "In", "In", "In"], "positions_angstrom": [[-3.388, 3.889, 17.767], [-8.412, 6.792, 17.754], [-1.706, 0.986, 17.754], [-6.756, 3.875, 17.757], [-1.698, 6.787, 17.754], [-6.751, 9.719, 17.743], [-5.05, 6.823, 17.76], [-1.69, 4.86, 15.321], [-6.739, 7.776, 15.318], [-8.423, 4.86, 15.318], [-5.058, 4.862, 15.324], [-8.425, 10.69, 15.317], [-3.376, 1.948, 15.317], [-3.375, 7.778, 15.319], [-8.423, 8.746, 14.07], [-5.057, 8.748, 14.07], [-6.739, 5.831, 14.073], [-3.374, 5.832, 14.074], [-5.058, 2.919, 14.071], [-1.692, 2.918, 14.071], [-1.693, 8.747, 14.07], [-3.375, 3.892, 12.823], [-8.422, 6.805, 12.822], [-1.691, 0.976, 12.821], [-6.74, 3.891, 12.822], [-1.692, 6.805, 12.822], [-6.74, 9.72, 12.821], [-5.057, 6.805, 12.823], [-1.683, 4.858, 10.399], [-6.731, 7.772, 10.399], [-8.414, 4.858, 10.399], [-5.048, 4.858, 10.399], [-8.414, 10.687, 10.399], [-3.366, 1.943, 10.399], [-3.366, 7.772, 10.399], [-3.367, 3.89, 7.977], [-8.415, 6.805, 7.977], [-1.684, 0.976, 7.977], [-6.732, 3.89, 7.977], [-1.684, 6.805, 7.977], [-6.732, 9.72, 7.977], [-5.05, 6.805, 7.977], [-8.415, 8.748, 6.723], [-5.05, 8.748, 6.723], [-6.732, 5.834, 6.723], [-3.367, 5.834, 6.723], [-5.05, 2.919, 6.723], [-1.684, 2.919, 6.723], [-0.002, 0.004, 6.723], [-1.684, 4.862, 5.5], [-6.733, 7.777, 5.5], [-8.415, 4.862, 5.5], [-5.05, 4.862, 5.5], [-8.415, 10.691, 5.5], [-3.367, 1.947, 5.5], [-3.367, 7.777, 5.5], [-13.408, 15.561, 20.705], [-15.17, 12.669, 20.641], [-11.793, 12.64, 20.692], [-10.143, 9.812, 20.677], [-8.382, 12.676, 20.688], [-10.132, 15.658, 20.674], [-15.237, 18.48, 20.696], [-11.857, 17.339, 23.477], [-12.346, 13.981, 23.444], [-9.251, 15.236, 23.531], [-9.679, 11.926, 23.428], [-14.976, 16.099, 23.4], [-7.045, 9.833, 23.592], [-12.814, 10.68, 23.489], [-13.826, 17.61, 26.108], [-14.307, 14.28, 26.108], [-11.182, 15.529, 26.108], [-11.663, 12.198, 26.108], [-8.538, 13.447, 26.108], [-9.018, 10.116, 26.108], [-14.788, 10.948, 26.108], [-12.918, 15.779, 28.807], [-13.399, 12.448, 28.807], [-10.274, 13.697, 28.807], [-10.755, 10.366, 28.807], [-7.63, 11.615, 28.807], [-9.793, 17.028, 28.807], [-15.563, 17.861, 28.807]]}, "structure_relaxed_by_DFT": {"cell_angstrom": [[-1.683, 8.744, 0.0], [-8.414, 2.915, 0.0], [0.0, 0.0, 34.307]], "elements": ["Sn", "Sn", "Sn", "Sn", "Sn", "Sn", "Sn", "Zr", "Zr", "Zr", "Zr", "Zr", "Zr", "Zr", "C", "C", "C", "C", "C", "C", "C", "Zr", "Zr", "Zr", "Zr", "Zr", "Zr", "Zr", "Sn", "Sn", "Sn", "Sn", "Sn", "Sn", "Sn", "Zr", "Zr", "Zr", "Zr", "Zr", "Zr", "Zr", "C", "C", "C", "C", "C", "C", "C", "Zr", "Zr", "Zr", "Zr", "Zr", "Zr", "Zr", "In", "In", "In", "In", "In", "In", "In", "In", "In", "In", "In", "In", "In", "In", "In", "In", "In", "In", "In", "In", "In", "In", "In", "In", "In", "In", "In", "In"], "positions_angstrom": [[-3.362, 3.896, 17.769], [-8.418, 6.811, 17.731], [-1.665, 0.987, 17.748], [-6.727, 3.902, 17.747], [-1.68, 6.821, 17.746], [-6.715, 9.73, 17.733], [-5.037, 6.813, 17.749], [-1.681, 4.866, 15.304], [-6.726, 7.779, 15.302], [-8.409, 4.865, 15.298], [-5.043, 4.865, 15.307], [-8.41, 10.696, 15.302], [-3.358, 1.953, 15.303], [-3.362, 7.781, 15.301], [-8.41, 8.751, 14.056], [-5.044, 8.754, 14.055], [-6.725, 5.836, 14.055], [-3.362, 5.838, 14.056], [-5.044, 2.922, 14.057], [-1.677, 2.923, 14.054], [-1.679, 8.751, 14.053], [-3.362, 3.894, 12.799], [-8.409, 6.808, 12.797], [-1.679, 0.979, 12.796], [-6.726, 3.893, 12.798], [-1.679, 6.807, 12.798], [-6.727, 9.723, 12.798], [-5.044, 6.808, 12.798], [-1.683, 4.858, 10.399], [-6.731, 7.772, 10.399], [-8.414, 4.858, 10.399], [-5.048, 4.858, 10.399], [-8.414, 10.687, 10.399], [-3.366, 1.943, 10.399], [-3.366, 7.772, 10.399], [-3.367, 3.89, 7.977], [-8.415, 6.805, 7.977], [-1.684, 0.976, 7.977], [-6.732, 3.89, 7.977], [-1.684, 6.805, 7.977], [-6.732, 9.72, 7.977], [-5.05, 6.805, 7.977], [-8.415, 8.748, 6.723], [-5.05, 8.748, 6.723], [-6.732, 5.834, 6.723], [-3.367, 5.834, 6.723], [-5.05, 2.919, 6.723], [-1.684, 2.919, 6.723], [-0.002, 0.004, 6.723], [-1.684, 4.862, 5.5], [-6.733, 7.777, 5.5], [-8.415, 4.862, 5.5], [-5.05, 4.862, 5.5], [-8.415, 10.691, 5.5], [-3.367, 1.947, 5.5], [-3.367, 7.777, 5.5], [-13.397, 15.527, 20.769], [-15.232, 12.648, 20.661], [-11.797, 12.593, 20.726], [-10.092, 9.739, 20.71], [-8.406, 12.659, 20.715], [-10.071, 15.545, 20.673], [-15.204, 18.508, 20.715], [-11.894, 17.356, 23.534], [-12.392, 14.004, 23.487], [-9.286, 15.269, 23.568], [-9.758, 11.923, 23.456], [-15.046, 16.092, 23.442], [-7.077, 9.829, 23.61], [-12.89, 10.671, 23.544], [-13.807, 17.61, 26.079], [-14.288, 14.278, 26.079], [-11.162, 15.528, 26.079], [-11.643, 12.197, 26.079], [-8.518, 13.446, 26.079], [-8.999, 10.115, 26.079], [-14.768, 10.948, 26.079], [-12.899, 15.778, 28.778], [-13.38, 12.447, 28.778], [-10.254, 13.696, 28.778], [-10.735, 10.365, 28.778], [-7.61, 11.614, 28.778], [-9.774, 17.027, 28.778], [-15.543, 17.86, 28.778]]}, "work_of_adhesion_is_capped": "The calculated work to part is larger than the metal's own work of cohesion, so the work of adhesion is the latter. The work to part is the interface's, and a margin of under about 0.1 J/m² doesn't settle which would break first.", "notes_on_the_results": {"warnings": ["The first layer's atoms have moved sideways against one another by 1.2 Å in rms, so that layer has turned or rearranged under the rest of the film, and the results are for that structure. In PET-MAD this placing takes 1.09 J/m² to part, against a median of 1.09 for all 16.", "Relaxed from where they part, the two sides would give 1.50 J/m². The work to part is less, since a side lies lower when it's relaxed as it was first made."]}, "run_times": ["search of a film's placings with PET-MAD (84 atoms): 46 s on 16 vCPUs (AMD EPYC).", "r²SCAN+rVV10 relaxation of a slab, 5 runs (28 to 84 atoms): 34 to 113 s each on 16 vCPUs (AMD EPYC, Intel Xeon)."]}